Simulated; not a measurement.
{"formula": "ScSe2", "space_group": "C2/m", "property": "point defect", "of": {"defect": "O on Se's site", "site": ["Se", "4i", 0.1872, 0, 0.7228]}, "method": {"name": "r²SCAN supercell at one k-point, searched from several starting structures in PBEsol, corrected for its size, and set against HSE06's band edges", "program": "VASP 6.6.1, with our DFT code for the band edges and the permittivity, and pydefect 0.10.1 for the correction"}, "notes": ["An electron that might trap itself beside it wasn't sought. Only the nearest neighbours are listed, so longer bonds may be left out."], "caution": "Some of these results are doubtful; see the notes after them.", "values": {"host_band_gap_eV": 0.9, "stable_charges": [0], "transition_levels": [], "formation_energy_with_fermi_level_at_valence_band_top_eV": {"0": 0.87, "-2": 3.2}, "formation_energy_with_fermi_level_in_mid_gap_eV": 0.87, "growth_for_these_energies": {"favours_the_defect": "most", "chemical_potentials_from_elements_at_0_K_eV": {"O": -3.15, "Se": 0.0}, "in_equilibrium_with": ["the phases into which the crystal would decompose, in its place", "solid Sc₂Se₃ from the Materials Project", "solid Sc₂O₃ from the Materials Project"]}}, "structure": {"cell": {"a": 14.258, "b": 3.891, "c": 5.368, "beta": 99.61}, "sites": [["Sc", "4i", 0.1761, 0, 0.2168], ["Se", "4i", 0.1872, 0, 0.7228], ["Se", "4i", 0.459, 0, 0.7884]], "relaxed_in": "r²SCAN", "starting_structure": "a calculated one from the Alexandria database"}, "ground_state": {"method": "r²SCAN", "program": "our DFT code", "energy_above_hull_meV_per_atom": 58, "magnetic_order": "none"}, "notes_on_the_results": {"notes": ["Charges from +2 to −2 were calculated, in a supercell of 48 atoms whose images lie 9.5 Å apart. There, at one mean-value k-point, away from Γ, VASP relaxed 19 defect structures with PBEsol, and then, with r²SCAN, the best at each charge that the defect held. A relaxation stops, often at its first step in the second functional, once it is predicted to gain under 4 meV more in the first or 8 meV in the second, and that gain is counted. One that runs out of steps may have up to 50 meV left. The size correction (after Kumagai and Oba) uses a static permittivity of 12 to 24 by axis. Of two sites it is on the one that is lowest at a charge of 0, by 0.90 eV in PBEsol. Its other charges were started only there, and on another site its levels may differ.", "Aligned by the mean electrostatic potential, HSE06's valence-band top lies 0.21 eV below r²SCAN's, and its conduction-band bottom 0.27 eV above r²SCAN's, whose gap is 0.41 eV with the supercell's settings. Unless it is said below, a deep level stays put while those edges move, so its depth changes by that edge's shift.", "The defect is neutral at every Fermi level, with no level in the gap. No negative state was found to be stable in the gap (though the crossing (0/−2) lies only 0.27 eV inside the conduction band).", "At a charge of 0, it has 3 Sc at 2.02 to 2.05 Å, where Se had 4 Sc at 2.68 to 2.73 Å (of which 1 Sc is now 3.80 Å away), and lies 1.0 Å off the site.", "At a charge of −2 it or the atoms near it can rearrange, but the best such structure that was found misses being stable by 0.53 eV where it comes nearest: it has 4 Sc at 2.09 to 2.45 Å, where Se had 4 Sc at 2.68 to 2.73 Å, and lies 0.5 Å off the site, and one Sc atom has moved 0.8 Å towards the defect's site.", "These energies put the crystal 58 meV per atom above its competing phases of other formulas, so it is taken as level with them, which narrows the chemical potentials' range or fixes them.", "With the Fermi level at the valence-band top, the formation energy is 3.47 eV at a charge of +2. By these runs that charge is never stable, and in a larger cell the defect may not keep it.", "O₂ is taken as no richer than at 1000 K and 1 bar, and all else is at 0 K. No growth is in equilibrium with so unstable a crystal. Its own atoms' chemical potentials are on average 0.06 eV higher than those that are used, and one element's may be many times that, which would shift the formation energies, but not the levels.", "The remaining notes are on the crystal's structure and ground state.", "In r²SCAN, a gap as narrow as this crystal's is often half the real one, or less."], "on_the_method": {"known_error": "This sort of defect wasn't checked systematically, but donors' levels deeper than 0.1 eV were 0.4 eV from measured ones on average, and anion vacancies' 0.6 eV; formation energies were 0.5 eV off for Schottky and Frenkel pairs, nearly all in halides, and a like calculation of neutral oxygen vacancies was 0.8 eV off."}}, "run_times": {"this_property": ["Our DFT code, r²SCAN single point (6 atoms, 72 k-points): 6 s on 4 vCPUs (AMD EPYC).", "Our DFT code, HSE06 single point with band energies (6 atoms, 135 k-points, bands at 6 k-points): 2.0 min on 16 vCPUs (AMD EPYC).", "Our DFT code, r²SCAN single point with band energies (6 atoms, 144 k-points, bands at 4 k-points): 7 s on 4 vCPUs (AMD EPYC).", "Our DFT code, r²SCAN DFPT Γ-point phonons, permittivity and Born charges with their ground state (6 atoms, 162 k-points, further k-points of its own for the field's response): 33 s on 16 vCPUs (AMD EPYC).", "pydefect, finite-size charge corrections, 23 runs: 2 to 4 s each on 4 vCPUs (AMD EPYC), summing to 69 s.", "Its runs, timed or not, include those on the perfect crystal, and any on an element, but not those behind its hull of competing phases."]}}